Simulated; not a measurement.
{"material": "amorphous Lu₀.₈Si₀.₂O₁.₆ on 4H-SiC", "family": "amorphous insulators on GaN and silicon carbide", "design": {"channel": "4H-SiC", "host": "Lu", "guest": "Si", "share": 0.2, "nitrogen": 0}, "what": "one cell of amorphous Lu₀.₈Si₀.₂O₁.₆", "formula": "Lu32O64Si8", "method": "Quenched from the melt with the learned potential PET-MAD, which also gave the vibrations, and relaxed with its cell in r²SCAN (our DFT code). The gap with vibrations is from one snapshot, so its difference from the gap at rest is noisy. A gap is at Γ. It passes over one filled level for every 20 anions, and up to as many empty ones that are spread over fewer than ten atoms. The optical permittivity is from r²SCAN in VASP.", "check_against_measurements": {"summary": "Barriers for holes were compared with 18 photoemission values from three groups, mostly of simple oxides on GaN. A change of insulator within one group's values was 0.63 eV off, against 1.03 eV for predicting no change, but among the metal oxides alone it was hardly better than predicting no change. Barriers for electrons failed the same check (1.6 eV off, no better than no change), and oxynitrides, the interface's own dipole and the other properties are unchecked.", "properties": {"barrier for holes": {"bar": "missed, with an error in a change of 0.63 eV, where 0.5 was allowed and predicting no change gives 1.03", "least_change_taken_as_resolved": "0.65 eV"}}, "failed": {"barrier for electrons": "an error in a change of 1.63 eV, against a bar of 0.50 and 1.60 for predicting no change"}}, "known_limit": "Against 12 measured cases on GaN and SiC, ten of this method's conduction edges were within about 0.8 eV, as often high as low. MgO's was about 3 eV too low, and that of an oxide of Al and Ti 1.5 eV too high. So a change in the barrier for electrons between insulators was no better than predicting none.", "caveats": ["By our own rule, a cell is partly crystallised if its cations' strongest Bragg peak is over half a perfect crystal's. Glassy ones have 0.15 to 0.4 of it, and some lie between.", "The hybrid's gaps of these glasses can miss those of real films by about 2 eV either way. Silica's is 9.9 eV against a measured 8.9 (Afanas'ev and Stesmans, 2000), and MgO's barriers on GaN are 2.3 eV for holes and 0.1 for electrons, against a measured 1.2 and 2.8 (Supardan and colleagues, 2019)."], "quench_ps": 14.1, "partly_crystallised": false, "density_g_cm3": 8.082, "optical_permittivity_zz": 3.428, "gap_ev": {"r2scan": 4.023, "hse06": 5.193, "dielectric_dependent_pbe0": 6.332, "dielectric_dependent_pbe0_with_vibrations": 6.185}, "cations": {"Lu": {"anions_around": 6.406, "median_bond_angstrom": 2.242}, "Si": {"anions_around": 4.0, "median_bond_angstrom": 1.623}}, "largest_force_left_ev_angstrom": 0.018, "structure_from_learned_potential": {"lattice_angstrom": [[11.201, 0.0, 0.0], [0.0, 11.201, 0.0], [0.0, 0.0, 11.201]], "sites_fractional": [["O", 0.1301, 0.3794, 0.8572], ["Lu", 0.4486, 0.2065, 0.3533], ["Lu", 0.2602, 0.5249, 0.554], ["Lu", 0.7797, 0.3457, 0.8747], ["O", 0.8902, 0.2407, 0.9989], ["O", 0.933, 0.3605, 0.4954], ["O", 0.9491, 0.2196, 0.712], ["Lu", 0.7552, 0.8699, 0.0615], ["Lu", 0.0386, 0.3891, 0.6844], ["Si", 0.5443, 0.7, 0.5923], ["O", 0.1914, 0.3405, 0.5726], ["O", 0.7102, 0.0574, 0.6236], ["Lu", 0.6137, 0.0891, 0.7909], ["Lu", 0.5127, 0.4195, 0.9581], ["O", 0.5343, 0.3694, 0.286], ["O", 0.4614, 0.5774, 0.5828], ["O", 0.187, 0.7603, 0.2462], ["O", 0.5336, 0.1318, 0.1926], ["Lu", 0.8499, 0.5543, 0.5471], ["O", 0.9922, 0.1924, 0.2811], ["Lu", 0.5622, 0.4113, 0.6843], ["Lu", 0.2602, 0.2417, 0.9402], ["O", 0.0423, 0.848, 0.3976], ["O", 0.4361, 0.612, 0.8973], ["O", 0.3405, 0.0767, 0.9856], ["Si", 0.6842, 0.0451, 0.4797], ["O", 0.6476, 0.4912, 0.8346], ["Si", 0.1537, 0.8938, 0.3171], ["O", 0.3047, 0.1369, 0.4896], ["Lu", 0.262, 0.5239, 0.8822], ["O", 0.6973, 0.4203, 0.5471], ["O", 0.2163, 0.148, 0.7735], ["Lu", 0.3381, 0.2382, 0.6486], ["O", 0.2197, 0.7109, 0.5044], ["O", 0.5746, 0.7275, 0.7313], ["O", 0.2812, 0.2806, 0.2937], ["O", 0.8815, 0.654, 0.3684], ["Lu", 0.8034, 0.25, 0.5933], ["O", 0.4412, 0.0651, 0.7139], ["O", 0.4728, 0.8033, 0.5227], ["O", 0.0378, 0.0868, 0.4966], ["Si", 0.2774, 0.7433, 0.1284], ["Lu", 0.7019, 0.1526, 0.0974], ["O", 0.8899, 0.6811, 0.6786], ["Si", 0.5147, 0.7305, 0.8666], ["O", 0.2008, 0.7828, 0.0136], ["Lu", 0.926, 0.0216, 0.355], ["O", 0.3993, 0.3644, 0.7932], ["O", 0.7361, 0.7074, 0.1699], ["Lu", 0.8723, 0.5895, 0.1663], ["O", 0.7696, 0.1556, 0.4218], ["O", 0.256, 0.5412, 0.3581], ["Lu", 0.0745, 0.6453, 0.3773], ["O", 0.6673, 0.6626, 0.5242], ["O", 0.3342, 0.3972, 0.027], ["O", 0.2208, 0.9166, 0.6691], ["O", 0.6047, 0.8732, 0.1831], ["O", 0.6026, 0.4997, 0.1054], ["O", 0.4579, 0.3419, 0.5266], ["Lu", 0.0103, 0.1031, 0.0879], ["O", 0.843, 0.0196, 0.1562], ["O", 0.8596, 0.5115, 0.9835], ["O", 0.0133, 0.9862, 0.9272], ["O", 0.6698, 0.2611, 0.7333], ["O", 0.1988, 0.593, 0.7235], ["Lu", 0.4772, 0.9875, 0.0887], ["Lu", 0.8875, 0.3372, 0.3166], ["Lu", 0.7931, 0.6312, 0.8338], ["Lu", 0.5651, 0.4897, 0.431], ["O", 0.1163, 0.5709, 0.0047], ["O", 0.7469, 0.3157, 0.1808], ["Lu", 0.3565, 0.7267, 0.3728], ["Si", 0.0736, 0.7091, 0.9974], ["O", 0.2837, 0.9143, 0.3774], ["Lu", 0.7072, 0.7575, 0.3518], ["O", 0.0397, 0.7532, 0.8625], ["Lu", 0.0153, 0.3909, 0.0113], ["O", 0.3868, 0.8285, 0.1592], ["O", 0.4401, 0.8509, 0.8883], ["O", 0.971, 0.7373, 0.0922], ["Lu", 0.1457, 0.2231, 0.4167], ["Si", 0.9558, 0.8803, 0.8476], ["O", 0.542, 0.0576, 0.4547], ["Lu", 0.5421, 0.6905, 0.1341], ["O", 0.6291, 0.7269, 0.9558], ["O", 0.1027, 0.9931, 0.2295], ["O", 0.6213, 0.263, 0.9592], ["O", 0.7533, 0.9298, 0.4206], ["O", 0.7307, 0.4919, 0.306], ["O", 0.9752, 0.9063, 0.7082], ["Lu", 0.0853, 0.7379, 0.654], ["O", 0.3341, 0.6129, 0.1376], ["O", 0.6406, 0.012, 0.9716], ["O", 0.1315, 0.2557, 0.0743], ["Lu", 0.2407, 0.4313, 0.1961], ["Lu", 0.0649, 0.0684, 0.6794], ["Lu", 0.3685, 0.9677, 0.5447], ["O", 0.8651, 0.4529, 0.7337], ["O", 0.5308, 0.655, 0.3243], ["O", 0.827, 0.8305, 0.8855], ["Si", 0.6491, 0.4154, 0.2117], ["O", 0.0184, 0.4595, 0.2194], ["O", 0.0507, 0.5597, 0.5433], ["Lu", 0.3085, 0.976, 0.8288]]}, "structure_after_r2scan": {"lattice_angstrom": [[10.911, 0.104, 0.253], [0.104, 11.363, 0.44], [0.253, 0.44, 11.372]], "sites_fractional": [["O", 0.1217, 0.3677, 0.8548], ["Lu", 0.4396, 0.2199, 0.3615], ["Lu", 0.2247, 0.5197, 0.5302], ["Lu", 0.7729, 0.3281, 0.8688], ["O", 0.886, 0.2368, 0.007], ["O", 0.9446, 0.3207, 0.5006], ["O", 0.9247, 0.2109, 0.7333], ["Lu", 0.7723, 0.9053, 0.0759], ["Lu", 0.0287, 0.3705, 0.6931], ["Si", 0.5408, 0.6892, 0.5905], ["O", 0.1844, 0.3351, 0.5755], ["O", 0.6901, 0.0517, 0.6338], ["Lu", 0.5815, 0.0575, 0.805], ["Lu", 0.5247, 0.4738, 0.9835], ["O", 0.532, 0.3842, 0.2944], ["O", 0.4547, 0.5711, 0.5852], ["O", 0.231, 0.7778, 0.2243], ["O", 0.5219, 0.1486, 0.2056], ["Lu", 0.8492, 0.5642, 0.5477], ["O", 0.0032, 0.1764, 0.2871], ["Lu", 0.5493, 0.3986, 0.6982], ["Lu", 0.2783, 0.2417, 0.9376], ["O", 0.0601, 0.8932, 0.325], ["O", 0.4033, 0.6311, 0.854], ["O", 0.4024, 0.0869, 0.9398], ["Si", 0.6707, 0.0432, 0.493], ["O", 0.642, 0.4838, 0.8259], ["Si", 0.1953, 0.9184, 0.2639], ["O", 0.2917, 0.1361, 0.4926], ["Lu", 0.2602, 0.5064, 0.8491], ["O", 0.6993, 0.4135, 0.5614], ["O", 0.2017, 0.1335, 0.7922], ["Lu", 0.3327, 0.2285, 0.6476], ["O", 0.1896, 0.7281, 0.4938], ["O", 0.5915, 0.7104, 0.7188], ["O", 0.2691, 0.3029, 0.3052], ["O", 0.8748, 0.684, 0.3745], ["Lu", 0.7874, 0.2359, 0.6003], ["O", 0.4221, 0.0562, 0.6966], ["O", 0.4651, 0.7978, 0.5265], ["O", 0.0265, 0.0739, 0.5164], ["Si", 0.3057, 0.7437, 0.0998], ["Lu", 0.6989, 0.1731, 0.1108], ["O", 0.8958, 0.6863, 0.6701], ["Si", 0.5113, 0.7273, 0.8441], ["O", 0.2103, 0.7704, 0.9956], ["Lu", 0.9171, 0.0224, 0.3755], ["O", 0.3731, 0.354, 0.7818], ["O", 0.7566, 0.7326, 0.1666], ["Lu", 0.8596, 0.5798, 0.1601], ["O", 0.7594, 0.1537, 0.4336], ["O", 0.2526, 0.5651, 0.3422], ["Lu", 0.0658, 0.682, 0.3497], ["O", 0.6641, 0.656, 0.5137], ["O", 0.3425, 0.4009, 0.0182], ["O", 0.2138, 0.9082, 0.6826], ["O", 0.603, 0.8862, 0.1968], ["O", 0.6393, 0.5203, 0.1238], ["O", 0.4622, 0.3327, 0.5313], ["Lu", 0.0171, 0.1015, 0.1004], ["O", 0.8433, 0.0321, 0.1854], ["O", 0.8663, 0.5206, 0.9843], ["O", 0.9665, 0.9517, 0.9753], ["O", 0.6495, 0.2406, 0.758], ["O", 0.1685, 0.5784, 0.7022], ["Lu", 0.4722, 0.0098, 0.1084], ["Lu", 0.8972, 0.3296, 0.3243], ["Lu", 0.79, 0.6222, 0.8316], ["Lu", 0.5677, 0.4887, 0.4413], ["O", 0.1393, 0.5507, 0.002], ["O", 0.7532, 0.3127, 0.2056], ["Lu", 0.355, 0.7313, 0.38], ["Si", 0.0889, 0.6845, 0.0087], ["O", 0.3083, 0.9252, 0.3526], ["Lu", 0.7018, 0.7749, 0.3517], ["O", 0.0219, 0.7339, 0.8885], ["Lu", 0.013, 0.3833, 0.0143], ["O", 0.4142, 0.8338, 0.0776], ["O", 0.4786, 0.8661, 0.8384], ["O", 0.0169, 0.6955, 0.1336], ["Lu", 0.1312, 0.2255, 0.4308], ["Si", 0.9368, 0.8599, 0.8782], ["O", 0.5292, 0.0579, 0.4598], ["Lu", 0.5635, 0.7082, 0.1363], ["O", 0.6012, 0.6786, 0.9476], ["O", 0.1986, 0.0083, 0.1499], ["O", 0.6254, 0.3125, 0.0002], ["O", 0.7432, 0.9294, 0.4404], ["O", 0.7452, 0.4855, 0.3194], ["O", 0.9678, 0.9057, 0.7443], ["Lu", 0.0835, 0.7473, 0.6618], ["O", 0.3671, 0.6147, 0.121], ["O", 0.6467, 0.0344, 0.9921], ["O", 0.1375, 0.2462, 0.0691], ["Lu", 0.2405, 0.4494, 0.1872], ["Lu", 0.0521, 0.0645, 0.6962], ["Lu", 0.3599, 0.9648, 0.5434], ["O", 0.8659, 0.459, 0.7379], ["O", 0.5315, 0.6614, 0.3242], ["O", 0.8004, 0.8121, 0.9068], ["Si", 0.6597, 0.4193, 0.2276], ["O", 0.0143, 0.4436, 0.2082], ["O", 0.0383, 0.5432, 0.4977], ["Lu", 0.3051, 0.966, 0.8337]]}, "run_times": ["r²SCAN and HSE06 on the channel's crystal in our DFT code (8 atoms): 8 s on 16 vCPUs (Intel Xeon).", "melt, quench and vibrations of the glass with PET-MAD, 6 runs (104 atoms): 1,004 to 2,505 s each on 4 vCPUs (AMD EPYC, Intel Xeon).", "r²SCAN relaxation of the glass in our DFT code, 6 runs (104 atoms): 158 to 762 s each on 16 vCPUs (AMD EPYC, Intel Xeon).", "levels of the glass in our DFT code, once with HSE06 and twice with dielectric-dependent PBE0, 6 runs (104 atoms): 435 to 1,070 s each on 16 vCPUs (AMD EPYC, Intel Xeon).", "melt and quench of the insulator on the channel with PET-MAD, 10 runs (271 atoms): 732 to 2,249 s each on 16 vCPUs (AMD EPYC, Intel Xeon).", "r²SCAN relaxation of the stack in our DFT code, 10 runs (367 atoms): 193 to 466 s each on 16 vCPUs (AMD EPYC, Intel Xeon)."]}